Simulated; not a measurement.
{"formula": "Ni2NbGa", "space_group": "Fm-3m", "property": "the formation energy and the cohesive energy", "method": {"name": "the RPA on formation and cohesion, starting from the crystal as relaxed in r²SCAN", "program": "VASP 6.6.1", "as_run": ["VASP calculated the energy by the RPA, with exact exchange, on r²SCAN's orbitals, for the structure that r²SCAN relaxed, and moved no atom."], "by_quantity": ["formation energy, cohesive energy: RPA"], "in_general": "Exact exchange plus correlation in the random-phase approximation (RPA), on r²SCAN's orbitals, for the relaxed crystal, its elements and most free atoms, without vibrations. It takes metals and magnets. In our tests it missed 41 measured formation enthalpies by 0.05 eV per atom on average, and r²SCAN by 0.07. Twelve light insulators' cohesive energies were 0.1 to 0.4 eV per atom below the measurements in Goldzak et al. (2022). VASP gives the exchange and correlation energies. In a second check, our DFT code repeats them for the crystal and most elements, but no free atom. Our own scripts combine and extrapolate runs with several cutoffs, k-meshes, boxes and frozen cores.", "caveats": ["The error is judged from the changes with the k-mesh and from tests against a second program. The cohesive energy's error also has an allowance for the free atoms, which is largest, and partly a guess, for an open d shell. Both errors leave out the RPA's own error.", "The RPA's orbitals, r²SCAN's and not PBEsol's, were chosen here partly because they matched measured energies and volumes slightly better, in tests that may have included this crystal."]}, "notes": ["VASP calculated the energy by the RPA, with exact exchange, on r²SCAN's orbitals, for the structure that r²SCAN relaxed, and moved no atom.", "The exact exchange has a correction for the frozen outer core of Ga, from separate runs with and without those shells in the valence.", "The error is judged from the changes with the k-mesh and from tests against a second program. The cohesive energy's error also has an allowance for the free atoms, which is largest, and partly a guess, for an open d shell. Both errors leave out the RPA's own error. Between two forms of one formula the elements cancel, which usually leaves an error of 0.01 to 0.025 eV per atom. The calculations went as far as 125 k-points for Ni₂NbGa, with reduced cutoffs on the finest mesh."], "values": {"formation_energy_by_the_RPA_in_eV_per_atom": -0.36, "cohesive_energy_by_the_RPA_in_eV_per_atom": 4.91}, "structure": {"cell": {"a": 5.934}, "sites": [["Ni", "8c", 0.25, 0.25, 0.25], ["Nb", "4a", 0, 0, 0], ["Ga", "4b", 0.5, 0.5, 0.5]], "relaxed_in": "r²SCAN", "starting_structure": "a calculated one from the Materials Project"}, "notes_on_the_results": {"notes": ["Formation energy by the RPA: −0.36 ± 0.04 eV per atom, from ferromagnetic fcc Ni (space group Fm-3m), bcc Nb (space group Im-3m) and α-Ga (space group Cmce), whose energies were found beforehand. r²SCAN makes the moments of metallic Ni too large, so the magnetic part of its energy is the RPA's on PBEsol's orbitals, which in VASP changes the metal's energy by only 0.001 eV for each Ni atom. Solid Ni, Nb and Ga are as r²SCAN+rVV10 relaxed them.", "r²SCAN itself gives a formation energy of −0.360 eV per atom.", "Cohesive energy by the RPA: 4.91 ± 0.31 eV per atom, from free atoms, without zero-point motion. For comparison, it gives 4.3 ± 0.6 for ferromagnetic fcc Ni, 7.0 ± 0.3 for bcc Nb and 2.72 for α-Ga, in eV per atom.", "r²SCAN itself gives a cohesive energy of 5.00 eV per atom. On the same structure as the RPA, exact exchange alone gives −1.3 eV per atom, so that without correlation the crystal wouldn't be bound."], "on_the_method": {"uncertainty_of_the_calculation": {"formation energy": "0.04 eV per atom", "cohesive energy": "0.31 eV per atom"}}}, "run_times": {"this_calculation": ["Choice of k-meshes: 2 s on 4 vCPUs (AMD EPYC).", "VASP, r²SCAN ground state (4 atoms, 18×18×18 k-mesh): 2.9 min on 16 vCPUs (AMD EPYC).", "VASP, RPA@r²SCAN total energy with its ground state (4 atoms, 3×3×3 k-mesh, 540 eV cutoff, all bands, 360 eV response cutoff): 8.3 min on 32 vCPUs (Intel Xeon).", "VASP, EXX@r²SCAN energy with its ground state, 2 runs (4 atoms, 3×3×3 k-mesh): 30 to 44 s each on 16 vCPUs (AMD EPYC).", "VASP, RPA@r²SCAN total energy at reduced cutoffs with its ground state, 3 runs (4 atoms, 400 eV cutoff, bands to 220 eV, 150 eV response cutoff): from 79 s (3×3×3 k-mesh) to 7.6 min (5×5×5 k-mesh) on 16 vCPUs (AMD EPYC), summing to 13 min.", "Together these used 8.9 vCPU-hours."]}}